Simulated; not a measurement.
{"formula": "C14H10FN3O", "space_group": "P-1", "property": "orbital make-up of the electronic states", "method": {"name": "r²SCAN+rVV10, with Löwdin's projections of the states", "program": "our DFT code", "known_error": "In our tests on 61 crystals, our DFT code and VASP agreed within 0.05 eV on a centre and 1 point on a share nine times in ten, but another choice of orbitals often changes a share by 10 to 60% of itself, and typically moves a centre by 0.1 eV, or by 0.3 for an early metal's d and 0.7 for a metal's p."}, "notes": ["Our DFT code projects the states on free atoms' orbitals, made orthogonal by Löwdin's method, and our own script averages over energy, so counts and shares are approximate.", "A shell's centre is the mean energy of the middle 80% of its filled states, over all its element's atoms, and its marks are the means around their 10% and 90% points. Its count includes its share of the bonds, so a formally empty shell has one too.", "Energies are from the valence-band top, and states are counted down to −12 eV. A shell may have gaps between its marks, so its centre is a mean and needn't be a level. Weight in a distant band can pull a mark far out, and the centre too.", "The shares of the highest filled and the lowest empty state are means over any states that are degenerate with them. Those within 0.3 eV can differ, since a flatter band nearby can outweigh that state.", "The rest of the states lies in shells that aren't named, such as most elements' outer s, or in no orbital, as between the atoms."], "caution": "Some of these results are doubtful; see the notes after them.", "values": {"filled_shells": {"C 2p": {"electrons_per_atom": 2.7, "centre_eV": -5.31, "lower_mark_eV": -9.8, "upper_mark_eV": -1.2}, "H 1s": {"electrons_per_atom": 0.6, "centre_eV": -6.58, "lower_mark_eV": -10.5, "upper_mark_eV": -3.6}, "O 2p": {"electrons_per_atom": 4.7, "centre_eV": -4.07, "lower_mark_eV": -7.6, "upper_mark_eV": -1.1}, "N 2p": {"electrons_per_atom": 3.4, "centre_eV": -6.04, "lower_mark_eV": -11.0, "upper_mark_eV": -1.1}, "F 2p": {"electrons_per_atom": 5.3, "centre_eV": -6.35, "lower_mark_eV": -9.5, "upper_mark_eV": -3.7}}, "shares_within_0.3_eV_of_the_valence_band_top_percent": {"C 2p": 70, "N 2p": 20, "O 2p": 8, "F 2p": 1, "the rest": 1}, "shares_within_0.3_eV_of_the_conduction_band_bottom_percent": {"C 2p": 47, "N 2p": 41, "O 2p": 8, "the rest": 4}, "shares_of_the_highest_filled_state_percent": {"C 2p": 69, "N 2p": 19, "O 2p": 10, "F 2p": 1, "the rest": 1}, "shares_of_the_lowest_empty_state_percent": {"C 2p": 47, "N 2p": 41, "O 2p": 8, "the rest": 4}}, "structure": {"cell": {"a": 6.137, "b": 9.116, "c": 10.945, "alpha": 66.77, "beta": 79.71, "gamma": 87.21}, "sites": [["C", "2i", 0.0284, 0.4058, 0.375], ["C", "2i", 0.0193, 0.7795, 0.0777], ["C", "2i", 0.0113, 0.9604, 0.3181], ["C", "2i", 0.0589, 0.354, 0.1736], ["C", "2i", 0.0653, 0.9017, 0.218], ["C", "2i", 0.0669, 0.6476, 0.7062], ["C", "2i", 0.0873, 0.1894, 0.8067], ["C", "2i", 0.2014, 0.0724, 0.6052], ["C", "2i", 0.2466, 0.4632, 0.3364], ["C", "2i", 0.243, 0.8542, 0.0372], ["C", "2i", 0.2794, 0.4075, 0.1356], ["C", "2i", 0.2977, 0.2247, 0.7289], ["C", "2i", 0.3482, 0.1637, 0.6302], ["C", "2i", 0.3706, 0.4639, 0.2164], ["H", "2i", 0.0681, 0.6, 0.53], ["H", "2i", 0.1288, 1.0321, 0.3351], ["H", "2i", 0.1983, 0.7484, 0.8731], ["H", "2i", 0.2365, 0.693, 0.6757], ["H", "2i", 0.2537, 0.0279, 0.5265], ["H", "2i", 0.3208, 0.5041, 0.4006], ["H", "2i", 0.3762, 0.4017, 0.045], ["H", "2i", 0.3906, 0.9999, 0.1109], ["H", "2i", 0.4201, 0.292, 0.7468], ["H", "2i", 0.5414, 0.5077, 0.1853], ["O", "2i", 0.3852, 0.8569, 0.9398], ["N", "2i", 0.04, 0.7014, 0.9055], ["N", "2i", 0.0752, 0.288, 0.9853], ["N", "2i", 0.2621, 0.9228, 0.1255], ["F", "2i", 0.446, 0.805, 0.4465]], "relaxed_in": "r²SCAN+rVV10", "starting_structure": "a measured one from the Crystallography Open Database"}, "ground_state": {"method": "r²SCAN+rVV10", "program": "our DFT code", "energy_above_hull_meV_per_atom": 272, "magnetic_order": "none"}, "notes_on_the_results": {"notes": ["What a shell has below the lowest energy that is counted, as in the 2s bands of N, O and F, is left out, so its count can be short. That limit may run through a band here, so the marks and centres of H 1s and N 2p may depend on it.", "The remaining notes are on the crystal's structure and ground state.", "Its volume ends 8% smaller and its cell's c ends 6% shorter than in the measured structure from which it began. The calculation leaves out thermal and zero-point expansion.", "In our tests on crystals of molecules, so narrow a gap in r²SCAN+rVV10 was typically 25 to 40% narrower than HSE06's, which may itself be too narrow."]}, "run_times": {"this_property": ["Our DFT code, r²SCAN+rVV10 single point with density of states (58 atoms, 36 k-points, 378-point k-mesh for the density of states): 1.9 min on 16 vCPUs (AMD EPYC)."]}}